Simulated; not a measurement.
{"formula": "SrFeIrO5", "space_group": "P-1", "property": "magnetic ground state among collinear orders", "method": {"name": "r²SCAN+U (U = 2.5 eV on Fe)", "program": "The DFT code, and the DFT code for spin–orbit coupling, in r²SCAN's locally collinear form", "known_error": "On oxides and halides with a U in our tests, it told rightly whether a magnet has a net moment or is an antiferromagnet in 158 of 184, missed measured ordered moments by 0.3 μB on average, and gave an order to 10 of 11 that really have none. Its competing phases and elements may have used one too. Put on one zero, their energies agreed within 0.13 meV per atom in nine of ten, but about one magnetic run in fifty ended in another state."}, "notes": ["The moments are spins alone, and a site's is that within a sphere whose radius is about 0.4 of its atom's shortest bond. That holds only a third to three quarters of a 4d or 5d ion's spin.", "A label such as Ir2 counts that element's sites, in the structure's order.", "The values with spin–orbit coupling rest on a further run, with no atom moved and the spins started along c. All the others leave it out.", "The magnetic orders were compared without spin–orbit coupling, which is strong on Ir, and can change which is lowest."], "caution": "Some of these results are doubtful; see the notes after them.", "structure": {"cell": {"a": 5.641, "b": 5.887, "c": 7.276, "alpha": 106.31, "beta": 100.65, "gamma": 108.7}, "sites": [["Sr", "2i", 0.3462, 0.6794, 0.2176], ["Fe", "2i", 0.3069, 0.6813, 0.7291], ["Ir", "1a", 0, 0, 0], ["Ir", "1b", 0, 0, 0.5], ["O", "2i", 0.0635, 0.9176, 0.2401], ["O", "2i", 0.0806, 0.692, 0.8846], ["O", "2i", 0.2534, 0.3444, 0.579], ["O", "2i", 0.2852, 0.8807, 0.5755], ["O", "2i", 0.3678, 0.2235, 0.0741]], "relaxed_in": "r²SCAN+U (U = 2.5 eV on Fe)", "starting_structure": "a calculated one from the Alexandria database"}, "values": {"magnetic_order": "antiferromagnetic", "kind_of_order_is_decided_in_this_method": true, "net_moment_μB_per_formula_unit": 0.0, "site_moments_μB": {"Fe": [3.65, -3.65], "Ir2": [0.65, -0.65], "Ir1": [0.75, -0.75], "O1": [0.04, -0.04], "O2": [0.2, -0.2], "O4": [0.12, -0.12]}, "with_spin_orbit": {"sizes_of_spin_moments_μB": {"Fe": 3.65, "Ir": 0.6, "O": {"from": 0.01, "to": 0.19}}}, "without_it_on_the_same_k_points": {"sizes_of_spin_moments_μB": {"Fe": 3.65, "Ir": {"from": 0.66, "to": 0.75}, "O": {"from": 0.01, "to": 0.2}}}, "list_of_orders_from_another_structure_or_filling": [{"order": "parallel spins on Fe with Ir opposed", "energy_meV_per_magnetic_atom": 0}, {"order": "the ground state's order (spins opposed in half of the Fe–Fe pairs at 4.02 Å and all at 5.08 Å)", "energy_meV_per_magnetic_atom": 0.7}, {"order": "spins opposed in none of the Fe–Fe pairs at 4.02 Å and half at 5.08 Å", "energy_meV_per_magnetic_atom": 23}, {"order": "spins opposed in half of the Fe–Fe pairs at 4.02 Å and half at 5.08 Å", "energy_meV_per_magnetic_atom": 27}, {"order": "spins opposed in all of the Fe–Fe pairs at 4.02 Å and all at 5.08 Å", "energy_meV_per_magnetic_atom": 46}]}, "ground_state": {"method": "r²SCAN+U", "program": "The DFT code, and the DFT code for spin–orbit coupling, in r²SCAN's locally collinear form", "energy_above_hull_meV_per_atom": 33}, "notes_on_the_results": {"notes": ["By their coarse meshes of k-points, the list's energies can be several meV off.", "The runs in the list of orders had another structure, spin state or filling of the orbitals than the ground state, so their energies don't measure the coupling of its spins.", "The crystal's relaxation began in space group C2/c with 16 atoms in the primitive cell, and didn't keep that symmetry.", "Spins are parallel out to 3.42 Å, and opposed in all of the Fe–Ir2 pairs at 3.47 Å and in all at 3.55 Å.", "This is the lowest state found from 12 collinear starts. The list's distances and energies, per Fe or Ir atom, are from rougher runs with fewer k-points, on the structure to which parallel spins first relaxed. With the two compared states relaxed and with the full k-points, this state lies 6.1 meV per Fe or Ir atom below the state whose large Fe spins are parallel. The list leaves out further states, from +39 up.", "Parallel spins gain 7.4 meV per Fe or Ir atom by a distortion that changes the crystal's symmetry, to which an opposed order led, and the comparison allows for that.", "The electrons with a U may settle in several states, and this is the lowest that a search found in this cell.", "The crystal has moments on Ir, which has no U, and in our tests on such compounds so narrow a gap in r²SCAN+U was typically a seventh of HSE06's.", "That build's U acts on slightly different orbitals, and its runs started from the ground state's moments, but not from its filling of the orbitals. The two runs' gaps are 0.26 eV with the coupling and 0.25 eV without it. The gap with the coupling is given as it stands, so its difference from the ground state's own gap includes the change of PAW data. The spins' common axis was held where it started, and another may be lower in energy.", "With spin–orbit coupling, Ir's spin density can point many ways within each atom, and r²SCAN has no unique form for that. The run with it takes the locally collinear form, which follows the spin's direction at each point. The gap and Ir's spin can depend strongly on that choice, and on the code. The projected form, which is the DFT code's default and takes only the spin along one axis, tends to give narrower gaps, and the multicollinear form wider ones. None is known to be the most accurate.", "The integral of the spin density's size, whatever its direction, is 5.65 μB per formula unit with the coupling and 5.81 without it."]}}